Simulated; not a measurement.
{"material": "amorphous Zr₆₉Nb₂₁Ge₅Te₅ oxide", "nominal_atomic_percent": {"Ge": 1.61, "Nb": 6.76, "O": 67.79, "Te": 1.61, "Zr": 22.22}, "how_its_cells_were_made": "The learned potential PET-MAD-S 1.6 cooled 6 melts of about 100 atoms (starting temperature 3300 to 3700 K) at 72 to 82 K/ps, with its pressure corrected to DFT's, to 45% of their starting temperature, and then to 300 K in a few ps. VASP, in r²SCAN+rVV10 without spin, then relaxed each glass's atoms and volume at 0 K. Springs kept the hot anions from pairing. So fast a quench leaves more disorder than a real glass has, and the composition may really crystallise or unmix.", "cell": "Number 2 of 6. One cell's values scatter about the glass's.", "atoms_in_the_cell": {"Ge": 1, "Nb": 8, "O": 68, "Te": 1, "Zr": 22}, "structure": {"method": "A learned potential's quench, last relaxed in r²SCAN+rVV10 by our DFT code.", "cubic_cell_side_angstrom": 10.836, "positions_angstrom": {"Ge": [[8.14, 10.59, 6.07]], "Nb": [[7.0, 4.36, 10.29], [2.85, 9.32, 2.36], [1.95, 4.71, 7.41], [4.72, 10.51, 10.22], [0.28, 10.37, 7.71], [9.49, 5.66, 1.36], [0.08, 7.69, 9.45], [6.82, 4.55, 6.36]], "O": [[9.24, 0.21, 7.52], [8.04, 2.27, 2.32], [7.36, 5.43, 1.14], [8.2, 6.09, 6.02], [9.2, 7.37, 1.97], [2.07, 0.05, 3.5], [0.04, 6.01, 4.44], [10.06, 8.6, 7.9], [10.48, 0.3, 2.04], [2.79, 4.28, 10.79], [1.19, 6.34, 7.0], [3.97, 7.73, 6.84], [1.87, 7.04, 9.47], [9.29, 0.88, 5.11], [2.9, 5.37, 2.29], [7.47, 10.38, 4.4], [1.07, 9.51, 9.23], [5.66, 1.3, 9.31], [3.81, 7.01, 0.18], [2.6, 6.1, 4.78], [7.72, 8.93, 6.69], [9.95, 6.14, 8.39], [5.34, 5.06, 2.64], [1.09, 0.86, 6.3], [5.66, 5.71, 10.09], [7.96, 2.77, 9.31], [8.83, 5.02, 3.12], [6.72, 0.38, 7.05], [10.81, 6.33, 0.02], [4.69, 10.71, 3.7], [10.36, 8.83, 0.13], [3.13, 1.94, 0.93], [0.12, 2.6, 3.68], [4.43, 9.96, 1.16], [9.01, 0.06, 10.33], [7.21, 3.63, 4.79], [0.61, 2.02, 0.41], [3.33, 0.78, 9.44], [4.35, 9.07, 9.15], [3.62, 5.31, 7.95], [7.73, 10.2, 2.0], [6.68, 10.05, 9.96], [2.58, 3.02, 3.16], [0.57, 1.03, 8.92], [1.43, 9.31, 6.55], [0.4, 4.97, 1.94], [10.09, 8.37, 4.89], [8.44, 7.58, 9.82], [5.93, 3.35, 0.56], [1.42, 3.81, 5.79], [3.8, 1.77, 5.44], [2.67, 8.7, 4.43], [4.49, 7.93, 2.82], [7.05, 7.42, 3.68], [4.08, 10.62, 6.94], [5.3, 2.53, 3.0], [1.84, 7.91, 1.9], [9.02, 4.5, 10.62], [6.56, 8.19, 1.15], [2.91, 2.87, 8.01], [6.16, 7.45, 8.14], [9.44, 3.35, 6.81], [5.47, 8.81, 5.15], [5.81, 3.17, 7.16], [7.56, 5.05, 8.28], [5.48, 5.59, 5.71], [1.91, 10.44, 1.07], [0.81, 4.02, 8.81]], "Te": [[5.41, 1.43, 4.5]], "Zr": [[6.28, 9.16, 3.13], [4.36, 7.1, 4.9], [8.24, 9.04, 0.33], [4.46, 1.71, 7.67], [8.92, 6.89, 4.24], [5.43, 6.62, 1.32], [1.47, 4.7, 3.72], [0.2, 10.79, 10.78], [2.14, 2.46, 9.96], [7.67, 0.82, 9.0], [9.57, 4.19, 8.61], [1.06, 7.54, 5.37], [1.95, 6.08, 0.63], [1.43, 1.55, 2.26], [4.25, 6.92, 8.93], [7.08, 3.94, 2.76], [5.55, 9.12, 7.08], [8.22, 7.25, 7.83], [10.7, 2.35, 5.62], [8.85, 0.69, 3.05], [3.9, 3.63, 1.74], [2.68, 10.56, 5.45]]}}, "density": {"method": "The volume that VASP's r²SCAN+rVV10 gave after the learned potential's quench.", "known_error": "It was 4% from the measured density (root mean square) in 45 oxide glasses and dense films.", "g_per_cm3": 5.27}, "thermal_conductivity": {"method": "Calculated by the harmonic theory of Allen and Feldman, in r²SCAN+rVV10 without spin, by our plane-wave PAW DFT code. That relaxed the cell's atoms again at its volume, to 0.003 eV/Å, and found its force constants by perturbation theory, at 500 eV and Γ. They were interpolated to 4×4×4 wavevectors, with the long-ranged forces of the Born charges. A mode's diffusivity sums its couplings to the others by the heat flux, and we gave that sum's delta function a Gaussian's standard deviation of 1.1 meV, which is four spacings of the lower half of the modes. The modes have Bose–Einstein statistics, and the structure is frozen at every temperature. Anharmonicity, the long free paths of sound waves, any electrons' heat and a film's interfaces are left out.", "known_error": "It usually reads low, and it failed its check on films. For about 55 bulk oxide glasses at room temperature, it gave a median 0.8 of the measured value, and 0.65 to 1.1 for eight in ten. About a quarter of those were measured as diffusivities, which we multiplied by our own heat capacities. For 19 oxide and nitride films the median was 0.8 too, but that range was 0.5 to 1.6, and it predicted the changes between one laboratory's films no better than assuming none. In–Zn and In–Ga–Zn oxides read 0.45 to 0.75, and no oxide of Hf or Zr could be checked. Other temperatures are nearly unchecked, and the cold values can be much lower still, as Si₃N₄'s was at 100 K.", "at_300_k_w_per_m_k": 0.953, "along_x_y_and_z_at_300_k_w_per_m_k": [0.927, 0.919, 1.01], "by_temperature_w_per_m_k": {"100 K": 0.457, "150 K": 0.649, "200 K": 0.786, "250 K": 0.883, "300 K": 0.953, "400 K": 1.04, "500 K": 1.09, "600 K": 1.12}}, "dielectric_response": {"method": "Perturbation theory in r²SCAN+rVV10 by our DFT code, on a shifted 2×2×2 mesh, with the ions' part from the harmonic modes at Γ. One soft mode can dominate that part in a cell.", "known_error": "These weren't themselves checked against measurements. In 356 oxide cells both constants were a median 2% above those of a method in VASP, whose static constant erred by about 25% against measured oxides. That one was 1.6 to 1.8 times too high for five of nine films with much La or Zr, and only 0.4 to 0.6 of the four highest measured constants, those of Nb₂O₅, SrTa₂O₆, LaLuO₃ and a bismuth borate.", "electronic_dielectric_constant": 4.72, "static_dielectric_constant": 19.2, "mean_born_charges_e": {"Ge": 4.05, "Nb": 5.79, "O": -2.5, "Te": 3.67, "Zr": 5.26}}, "run_times": ["r²SCAN+rVV10 relaxation, perturbation theory with a field and Allen–Feldman sums in our DFT code (100 atoms): 532 s on 16 vCPUs (AMD EPYC)."]}